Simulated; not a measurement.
{"formula": "Mg2TaAl5", "space_group": "I4/mmm", "property": "relaxed structure and formation energy", "method": {"name": "r²SCAN", "program": "dft", "known_error": "On alloys and other crystals with few anions or none in our tests, it missed measured formation enthalpies by 0.05 eV per atom and volumes by 1.5% on average. Its competing phases and elements may have used any of our builds. Put on one zero, their energies agreed within 0.13 meV per atom in nine of ten, but about one magnetic run in fifty ended in another state."}, "notes": ["A learned potential took the relaxation's first steps, and DFT finished it. No distortion of lower symmetry was looked for, except any that an order of spins or orbitals brings, so the crystal may be unstable against one.", "The values with spin–orbit coupling rest on a further run, with no atom moved. All the others leave it out.", "The hull is built from a list of measured and predicted phases of these elements, in the same method. Most of those were relaxed by a learned potential and then loosely by DFT, which in a few left the potential's cell as it was.", "In our tests the cohesive energies of 22 transition metals missed by 0.4 eV per atom on average, and a compound carries its elements' errors in proportion.", "The states at the Fermi level are averaged over about 0.1 eV.", "A label such as Al1 counts that element's sites, in the structure's order.", "The formation energy is relative to hcp Mg, bcc Ta and fcc Al.", "Our list of phases has no other structure of this formula, so none was compared."], "structure": {"cell": {"a": 3.938, "c": 17.537}, "sites": [["Mg", "4e", 0, 0, 0.2533], ["Ta", "2a", 0, 0, 0], ["Al", "2b", 0, 0, 0.5], ["Al", "8g", 0, 0.5, 0.1189]], "relaxed_in": "r²SCAN", "before_relaxation": {"source": "a calculated one from the Alexandria database", "space_group": "I4/mmm", "cell": {"a": 3.968, "c": 17.63}, "sites": [["Mg", "4e", 0, 0, 0.2541], ["Ta", "2a", 0, 0, 0], ["Al", "2b", 0, 0, 0.5], ["Al", "8g", 0, 0.5, 0.1189]]}}, "values": {"formation_energy_eV_per_atom": -0.097, "energy_above_hull_meV_per_atom": 96, "cohesive_energy_eV_per_atom": 3.76, "band_gap_eV": 0.0, "states_at_fermi_level_per_eV_per_atom": 0.4, "unenhanced_sommerfeld_coefficient_mJ_per_K2_per_mol_of_atoms": 0.94, "density_g_per_cm3": 4.45, "volume_Å3_per_atom": 17.0, "magnetic_order": "none", "formation_energy_with_spin_orbit_eV_per_atom": -0.095, "band_gap_with_spin_orbit_eV": 0.0, "states_at_fermi_level_with_spin_orbit_per_eV_per_atom": 0.4, "dimensions_of_bonding": 3, "is_polar": false, "nearest_neighbours_Å": {"Al–Al": 2.78, "Ta–Al": 2.78, "Mg–Mg": 2.79}, "neighbours": {"Mg": "4 Mg at 2.79 Å and 8 Al (4 at 2.98 and 4 at 3.07 Å) [cuboctahedron]", "Ta": "12 Al (4 at 2.78 and 8 at 2.87 Å) [cuboctahedron]", "Al1": "4 Ta at 2.78 Å and 8 Al at 2.87 Å [cuboctahedron]", "Al2": "6 Al (4 at 2.78 and 2 at 2.87 Å), 2 Ta at 2.87 Å and 4 Mg (2 at 2.98 and 2 at 3.07 Å) [cuboctahedron]"}, "shortest_distances_of_other_pairs_Å": {"Ta–Ta": 3.94}, "lowest_mixture_of_other_formulas": [{"formula": "TaAl3", "space_group": "I4/mmm", "share_of_atoms": 0.5, "formation_energy_eV_per_atom": -0.369, "structure_is_from": "the Materials Project"}, {"formula": "Mg3Al2", "space_group": "P4_132", "share_of_atoms": 0.312, "formation_energy_eV_per_atom": -0.018, "structure_is_from": "OQMD"}, {"formula": "MgAl2", "space_group": "P6_3/mmc", "share_of_atoms": 0.188, "formation_energy_eV_per_atom": -0.012, "structure_is_from": "the Materials Project"}], "energy_above_that_mixture_meV_per_atom": 96}, "notes_on_the_results": {"notes": ["No lower state came from starting with parallel or opposed spins."]}, "run_times": {"relaxation_and_ground_state": ["The learned potential PET-MAD, first guess at the structure, which DFT may not use (8 atoms): 14 s on 4 vCPUs (AMD EPYC).", "r²SCAN single point, 8 runs: from 6 s (8 atoms, 243 k-points, light settings) to 17 s (16 atoms, 128 k-points, spin-polarised, light settings) on 4 vCPUs (Intel Xeon), summing to 80 s.", "r²SCAN single point, 2 runs (16 atoms, spin-polarised, light settings): 5 s (128 k-points) and 9 s (196 k-points) on 16 vCPUs.", "r²SCAN relaxation (8 atoms, 400 k-points, 5 steps): 8 s on 16 vCPUs (Intel Xeon).", "r²SCAN single point with band energies (8 atoms, 400 k-points, bands at 157 k-points): 20 s on 4 vCPUs (Intel Xeon).", "r²SCAN single point with density of states (8 atoms, 144 k-points, 1,152-point k-mesh for the density of states): 12 s on 4 vCPUs (Intel Xeon).", "r²SCAN+SOC single point with density of states (8 atoms, 144 k-points, 1,152-point k-mesh for the density of states): 12 s on 16 vCPUs (Intel Xeon).", "Together these used 17 vCPU-minutes."]}}